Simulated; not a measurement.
{"formula": "C6H15NO8", "space_group": "P2_1", "property": "surface energy and band edges", "of": {"face": "(0 0 1)", "termination": "H (out of CH), with H at 0.31 Å, N at 0.74 Å, half a plane of H at 0.86 Å, half a plane of H at 1.05 Å, H at 1.36 Å, C at 1.51 Å, C (out of CH) at 1.92 Å and H2O at 2.33 Å beneath it as cut"}, "method": {"name": "r²SCAN+rVV10 on a slab, with HSE06 for the band edges that are marked so", "program": "dft", "known_error": "In our tests on ten faces, ionisation energies were on average 0.4 eV off in HSE06 and 0.8 in r²SCAN, and up to 1.1 and 1.7 too low (MgO), and seven faces' affinities 0.3 and 0.4 eV off on average, and up to 0.9 and 1.2; the surface energy is untested."}, "notes": ["Layers, chains or molecules can stay where the learned potential left them, with forces under the limit, so the outer atoms' moves are unsure.", "The cut isn't flat, but goes round some atoms.", "The cut breaks only hydrogen bonds, 7.3 H···O (1.80 to 2.03 Å) per nm², for the two new faces together.", "The slab is bare and stoichiometric. A learned potential (PET-OMat) chose its cut and starting positions, from which r²SCAN+rVV10 relaxed it, with its middle held. A reconstruction may have been missed.", "The remaining notes are on the crystal's structure and ground state.", "The gap in r²SCAN+rVV10 is typically 20 to 30% too narrow, by our tests."], "structure": {"cell": {"a": 7.382, "b": 7.473, "c": 8.617, "beta": 92.51}, "sites": [["C", "2a", 0.1552, 0, 0.3379], ["C", "2a", 0.2048, 0.1892, 0.2868], ["C", "2a", 0.2917, 0.71, 0.4223], ["C", "2a", 0.2959, 0.6433, 0.9377], ["C", "2a", 0.334, 0.9024, 0.3793], ["C", "2a", 0.3259, 0.8352, 0.8891], ["H", "2a", 0.0552, 0.3545, 0.7391], ["H", "2a", 0.0133, 0.6359, 0.9548], ["H", "2a", 0.0755, 0.0111, 0.4417], ["H", "2a", 0.1252, 0.7165, 0.1127], ["H", "2a", 0.1277, 0.4953, 0.0768], ["H", "2a", 0.1889, 0.8223, 0.6884], ["H", "2a", 0.2457, 0.2467, 0.582], ["H", "2a", 0.2243, 0.116, 0.7263], ["H", "2a", 0.2849, 0.5557, 0.837], ["H", "2a", 0.3145, 0.4579, 0.3576], ["H", "2a", 0.3257, 0.9233, 0.9901], ["H", "2a", 0.3964, 0.9658, 0.4838], ["H", "2a", 0.4107, 0.6004, 0.0122], ["H", "2a", 0.4601, 0.8414, 0.8395], ["H", "2a", 0.4488, 0.3438, 0.7339], ["O", "2a", 0.0552, 0.9098, 0.2187], ["O", "2a", 0.1746, 0.2408, 0.1516], ["O", "2a", 0.189, 0.9002, 0.7809], ["O", "2a", 0.2081, 0.6739, 0.539], ["O", "2a", 0.2355, 0.2433, 0.6962], ["O", "2a", 0.2807, 0.283, 0.3958], ["O", "2a", 0.3485, 0.5922, 0.3251], ["O", "2a", 0.442, 0.9179, 0.2506], ["N", "2a", 0.1291, 0.6203, 0.0266]], "relaxed_in": "r²SCAN+rVV10", "starting_structure": "a measured one from the Crystallography Open Database", "slab": {"atoms": 180, "thickness_A": 25.8, "surface_cell": {"a": 7.47, "b": 7.38, "gamma": 90.0}}}, "values": {"surface_energy_J_per_m2": 0.37, "ionisation_energy_eV": 4.75, "electron_affinity_eV": -0.29, "ionisation_energy_hse06_eV": 5.55, "electron_affinity_hse06_eV": -0.81, "tensile_surface_stress_averaged_over_directions_N_per_m": -0.3, "outer_atoms_move_out_from_slab_middle_A": {"H": -0.13}}, "ground_state": {"method": "r²SCAN+rVV10", "program": "dft", "energy_above_hull_meV_per_atom": 132, "magnetic_order": "none"}, "notes_on_the_results": {"notes": ["The remaining notes are on the crystal's structure and ground state.", "Its volume ends 5% smaller than in the measured structure from which it began. The calculation leaves out thermal and zero-point expansion."]}, "run_times": {"this_property": ["The learned potential PET-OMat, first guess at the structure, which DFT may not use (60 atoms): 20 s on 4 vCPUs (Intel Xeon).", "The learned potential PET-OMat, screening and relaxations of candidate slabs, 4 runs: from 8.8 min (at most 128 atoms, 1 face) to 24 min (at most 200 atoms, 6 faces) on 16 vCPUs (AMD EPYC), summing to 63 min.", "r²SCAN+rVV10 relaxation in a fixed cell, 8 runs (cell with vacuum): from 45 s (120 atoms, 6 k-points, 9 steps) to 3.2 min (180 atoms, 6 k-points, 13 steps) on 16 vCPUs, summing to 11 min.", "r²SCAN+rVV10 single point, 15 runs: from 6 s (60 atoms, 3×3×3 k-mesh) to 1.8 min (180 atoms, 9 k-points, cell with vacuum) on 16 vCPUs, summing to 7.7 min.", "r²SCAN+rVV10 single point with band energies, 6 runs: from 12 s (60 atoms, 12 k-points, bands at 1 k-point) to 2.2 min (180 atoms, 9 k-points, bands at 16 k-points, cell with vacuum) on 16 vCPUs, summing to 6.5 min.", "HSE06 single point with band energies (60 atoms, 12 k-points, bands at 3 k-points): 34 s on 16 vCPUs (AMD EPYC).", "HSE06 single point, 4 runs (120 atoms, 4 k-points, cell with vacuum): 47 s to 2.6 min each on 16 vCPUs, summing to 5.2 min.", "Together these used 25 vCPU-hours.", "These runs were for 4 cuts of its faces together."]}}